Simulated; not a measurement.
{"formula": "Eu2VO4(CO3)", "space_group": "P-1", "property": "Bader charges", "method": {"name": "r²SCAN, with Bader's analysis of the density", "program": "our DFT code", "known_error": "In our tests on over 100 crystals, our DFT code's and VASP's mean charges of an element differed by 0.01 e in the median, and by about 0.3 e at most, in perchlorates, where our DFT code's match a calculation with all the electrons."}, "notes": ["Sites are numbered by element in the order of the structure's list, and are given only where an element's atoms differ by 0.05 e or more.", "A Bader charge is not an oxidation state: in a salt it's usually smaller, and in an alloy it also counts how the atoms share the space.", "Our own script averages the atoms' charges, and gives any maximum of the density on a bond between two like atoms of a non-metal or metalloid to those atoms.", "Electrons between the atoms, as in an electride, count as an atom's unless the density has a maximum there.", "The remaining notes are on the crystal's structure and ground state.", "r²SCAN can make the volume of a compound of divalent Eu 5% too small. It also binds trivalent Eu too weakly, by about 0.6 eV for each Eu atom beyond its usual error, in our test against measurement.", "r²SCAN can choose the wrong magnetic order in a metal."], "caution": "The crystal's structure or ground state is in some doubt; see the notes after the results.", "values": {"mean_charges_e": {"Eu": 1.98, "V": 2.23, "C": 2.38, "O": -1.22}, "charges_of_unlike_sites_e": {"O1": -1.16, "O2": -1.19, "O3": -1.32, "O4": -1.33, "O5": -1.14, "O6": -1.1, "O7": -1.32}, "mean_basin_volumes_Å3": {"Eu": 16.2, "V": 7.5, "C": 2.8, "O": 14.1}}, "structure": {"cell": {"a": 6.721, "b": 6.761, "c": 7.046, "alpha": 94.32, "beta": 117.33, "gamma": 91.92}, "sites": [["Eu", "2i", 0.198, 0.372, 0.2958], ["Eu", "2i", 0.2515, 0.105, 0.7972], ["V", "2i", 0.2525, 0.8539, 0.2759], ["C", "2i", 0.3295, 0.5981, 0.7701], ["O", "2i", -0.0127, 0.2864, 0.9028], ["O", "2i", 0.1573, 0.0296, 0.4015], ["O", "2i", 0.1954, 0.7309, 0.7643], ["O", "2i", 0.241, 0.4255, 0.663], ["O", "2i", 0.3802, 0.9718, 0.1516], ["O", "2i", 0.4154, 0.6941, 0.4425], ["O", "2i", 0.4575, 0.3673, 0.1246]], "relaxed_in": "r²SCAN", "starting_structure": "a guess, made by putting other elements into another crystal's structure, and relaxing or resizing it with learned potentials"}, "ground_state": {"method": "r²SCAN", "program": "our DFT code", "energy_above_hull_meV_per_atom": 0, "magnetic_order": "ferromagnetic", "kind_of_order_is_decided_in_this_method": false}, "notes_on_the_results": {"notes": ["The remaining notes are on the crystal's structure and ground state.", "Its Eu has a moment of about 6 μB, which marks it as trivalent, or nearly so. The real trivalent ion has no moment in its ground state, since its orbital moment, which is left out here, cancels its spin. r²SCAN also puts its one empty majority-spin 4f level at or just above the Fermi level, which closes any real gap or makes it far too narrow.", "The magnetic order is undecided, since the lowest states are too close to rank with confidence.", "The ground state's Fermi level lies less than 0.1 eV above a gap of about 0.4 eV, with 2 electrons between them for every 22 atoms, and less than 0.1 eV below a gap of about 1.3 eV, with 2 holes between them for every 22 atoms. r²SCAN puts europium's filled 4f states too high, which often closes a gap, and then makes its magnetic order unreliable. In that functional the crystal's electrons nearly fill whole bands, so the real one may well be a semiconductor."]}, "run_times": {"this_property": ["Our DFT code, r²SCAN single point with Bader charges (22 atoms, 336 k-points, spin-polarised): 3.5 min on 16 vCPUs (AMD EPYC)."]}}